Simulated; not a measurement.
{"formula": "Na5MoO4N", "space_group": "Cmcm", "property": "band gap", "method": {"name": "HSE06, without phonons or spin–orbit coupling, but for the values that name the coupling", "program": "dft"}, "notes": ["HSE06's band edges were sought on its k-mesh, at points where the ground state's bands lie at or near their edges, and where its own levels pointed to a narrower gap. So a place that symmetry doesn't fix is usually taken from those bands, and is only rough.", "Coordinates of k are in the reciprocal axes of the conventional cell."], "structure": {"cell": {"a": 9.766, "b": 5.772, "c": 10.647}, "sites": [["Na", "4a", 0, 0, 0], ["Na", "8e", 0.3095, 0, 0], ["Na", "8g", 0.1883, 0.142, 0.25], ["Mo", "4c", 0, 0.7082, 0.25], ["O", "16h", 0.1376, 0.1958, 0.6274], ["N", "4c", 0, 0.4069, 0.25]], "relaxed_in": "r²SCAN", "starting_structure": "a calculated one from the Materials Project"}, "values": {"band_gap_eV": 4.1, "gap_type": "indirect", "valence_top_at": "near k = (0, 0.5, 0)", "conduction_bottom_at": "zone-boundary point k = (1, 0, 0)", "least_direct_gap_eV": 4.16, "least_direct_gap_at": "zone-boundary point k = (1, 0, 0)", "band_gap_with_spin_orbit_eV": 4.1}, "ground_state": {"method": "r²SCAN", "program": "dft", "energy_above_hull_meV_per_atom": 0, "band_gap_eV": 2.96, "magnetic_order": "none"}, "notes_on_the_results": {"notes": ["Spin–orbit coupling doesn't change the gap in r²SCAN on this structure, and so is taken not to change HSE06's."], "on_the_method": {"known_error": "In our tests on 35 oxides of early transition metals to which it gave over 4 eV, HSE06's gap was always wider than the measured one, mostly an edge of absorption, by 1.0 eV on average."}}, "run_times": {"this_property": ["HSE06 single point (22 atoms, 32 k-points): 21 s on 16 vCPUs (AMD EPYC).", "r²SCAN+SOC single point with band energies (22 atoms, 32 k-points, with a search for the band edges over many further k-points): 13 s on 16 vCPUs (AMD EPYC).", "Together these used 9.1 vCPU-minutes.", "Of these, the runs added for a study of the band edges with spin–orbit coupling (methods run: r²SCAN+SOC) used 3.5 vCPU-minutes.", "A calculation may also rest on runs that weren't added for it."]}}